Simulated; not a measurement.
{"formula": "La2NiIr", "space_group": "P2_1/m", "property": "optical response and colour of a metal", "method": {"name": "r²SCAN", "program": "dft", "known_error": "In our tests on 21 metals, its reflectance near 633 nm missed the measured one by 4 percentage points in the median, but by 19 to 28 in copper, TiN and AuAl₂, and in an earlier test by 38 in VN."}, "notes": ["The spectrum is that of independent particles, without local fields or spin–orbit coupling. The free electrons' damping isn't calculated, but taken as 0.1 eV. The transitions between bands are smeared by 0.1 eV, and their lifetimes, which would smooth peaks and dips, are left out.", "A reflectance is a flat surface's at normal incidence, and the colour is that of its mirror reflection in daylight. They and ε are means over polarisations. The film is free-standing and has that mean ε, and the sunlight is AM1.5G. The sphere is far smaller than the wavelength, and a value for a range is a mean over photon energy.", "r²SCAN misplaces the f levels of La, so the transitions from or to them are unreliable.", "The lowest plasmon is taken as the first energy at which ε₁ rises through zero with an ε₂ under 2, or under 5 if that zero is sharp. The strongest peak of energy loss can lie far higher. Over 8 eV ε₁ often grazes zero, so the plasmon can be many eV wide, and another zero could have counted. Its energy hasn't been tested against measurement."], "values": {"unscreened_plasma_energy_of_free_electrons_eV": 4.17, "least_unscreened_plasma_energy_over_polarisations_eV": 3.4, "polarisation_of_plasmon_and_onset": "in the direction in which the crystal conducts best", "lowest_plasmon_eV": 11.41, "interband_onset_eV": null, "reflectance_percent": {"450 nm": 54, "550 nm": 58, "633 nm": 59, "650 nm": 59}, "permittivity_at_633_nm": {"ε1": -1.0, "ε2": 26}, "interband_ε2": {"0.5 eV": 29, "0.75 eV": 26, "1 eV": 26, "1.25 eV": 31, "1.5 eV": 30, "2 eV": 25, "3 eV": 14, "5 eV": 7.8}, "plasmonic_quality_−ε1/ε2_at_633_nm": 0.04, "colour_CIELAB": {"L*": 81, "a*": -1, "b*": 4, "C*": 4}, "sunlight_absorbed_by_an_opaque_piece_percent": 42, "daylight_through_a_10_nm_film_percent": 19, "width_of_hyperbolic_range_eV": 0.0, "absorption_of_a_small_sphere_in_water_um2_per_um3": {"400 to 700 nm": 14, "700 to 1350 nm": 4.3}, "mean_interband_ε2_from_800_to_2500_nm": 28}, "structure": {"cell": {"a": 5.998, "b": 4.177, "c": 7.938, "beta": 109.44}, "sites": [["La", "2e", 0.225, 0.25, 0.4333], ["La", "2e", 0.2271, 0.25, 0.9309], ["Ni", "2e", 0.651, 0.25, 0.7897], ["Ir", "2e", 0.6598, 0.25, 0.2872]], "relaxed_in": "r²SCAN", "starting_structure": "a calculated one from the Open Quantum Materials Database"}, "ground_state": {"method": "r²SCAN", "program": "dft", "energy_above_hull_meV_per_atom": 12, "magnetic_order": "none"}, "notes_on_the_results": {"notes": ["The free electrons' plasma energy is 4.17 eV (4.5 along c, 4.5 along b and 3.4 perpendicular to the bc plane). The plasmon is given for light polarised in the direction in which the crystal conducts best. That polarisation's ε₁ first rises through zero at 0.83 eV, but with an ε₂ of 25 that is too damped to count as a plasmon. The lowest zero that is sharp, or has little loss, is the plasmon at 11.41 eV.", "For light polarised in the direction in which the crystal conducts best, the ε₂ of the transitions between bands is already over 1 at 0.3 eV, the lowest energy that is looked at, so no onset is given. A clear window, in which it stays under 1 just above the plasmon, is looked for only where the plasmon lies under 5 eV.", "At 633 nm, by axis, ε is −6.9 + 26i along b, −1.1 + 29i along c and 4.9 + 22i perpendicular to the bc plane. Depending on the polarisation, the reflectance runs from 52 to 63%, a contrast of 11 points.", "The absorption of a small sphere of it in water has no strong, clear peak between 0.5 and 5 eV, but rises to 69 μm² per μm³ by 5 eV. The sphere's plasmon needs ε₁ near −3.5 and a small ε₂.", "From 1.31 eV to 2.41 eV, ε₁ is negative for one polarisation and positive for another, and that is the widest of several such stretches. But to count as hyperbolic it has to be larger in size than ε₂ in both, and no such range is 0.05 eV wide. Within that stretch it comes nearest at 2.00 eV, where ε is −7.3 + 25i along b and 4.9 + 22i perpendicular to the bc plane."]}, "run_times": {"this_property": ["r²SCAN single point with independent-particle optics (8 atoms, 324 k-points, 121 empty bands): 70 min on 4 vCPUs (AMD EPYC)."]}}